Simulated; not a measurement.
{"formula": "Ca2FeOsO6", "space_group": "P2_1/c", "property": "orbital make-up of the electronic states", "method": {"name": "r²SCAN+U (U = 2.5 eV on Fe), with Löwdin's projections of the states", "program": "our DFT code", "known_error": "In our tests on eleven compounds of Cr to Ni, VASP's U, which acts on other orbitals than our DFT code's, gave the d states 1 to 9 points more of the valence edge, in one made the lowest empty state another band's, and moved the d states' centre up by up to 0.4 eV and the anion's p down by up to 0.6 in the five where those were compared, while another choice of orbitals often changes a share by 10 to 60% of itself."}, "notes": ["Our DFT code projects the states on free atoms' orbitals, made orthogonal by Löwdin's method, and our own script averages over energy, so counts and shares are approximate.", "A shell's centre is the mean energy of the middle 80% of its filled states, over all its element's atoms, and its marks are the means around their 10% and 90% points. Its count includes its share of the bonds, so a formally empty shell has one too.", "What a shell has below the lowest energy that is counted, as in the 2s bands of N, O and F, is left out, so its count can be short.", "Energies are from the valence-band top, and states are counted down to −12 eV. A shell may have gaps between its marks, so its centre is a mean and needn't be a level. Weight in a distant band can pull a mark far out, and the centre too.", "The U lowers the filled states of the shell that it acts on and raises the empty ones, so these figures depend on its size.", "The shares of the highest filled and the lowest empty state are means over any states that are degenerate with them. Those within 0.3 eV can differ, since a flatter band nearby can outweigh that state.", "The rest of the states lies in shells that aren't named, such as most elements' outer s, or in no orbital, as between the atoms. Most metals' empty p shells aren't projected on, so their neighbours' counts and shares take in part of that weight.", "The empty d shell of Ca is projected on for the shares, and not for the counts.", "The d shell of Ca is wide enough to take in part of the neighbours' states, so its weight in the filled states can be too high.", "These states are calculated without spin–orbit coupling, which would split Os 5d.", "The remaining notes are on the crystal's structure and ground state.", "With spin–orbit coupling a gap in r²SCAN+U is usually too narrow, so it needn't be nearer the real one than the gap without.", "The magnetic orders were compared without spin–orbit coupling, which is strong on Os, and can change which is lowest.", "r²SCAN+U can choose the wrong magnetic order, or give one to a crystal that really has none."], "caution": "The crystal's structure or ground state is in some doubt; see the notes after the results.", "values": {"filled_shells": {"Fe 3d": {"electrons_per_atom": 5.7, "centre_eV": -6.66, "lower_mark_eV": -8.2, "upper_mark_eV": -2.7}, "Os 5d": {"electrons_per_atom": 5.3, "centre_eV": -4.77, "lower_mark_eV": -7.2, "upper_mark_eV": -0.4}, "O 2p": {"electrons_per_atom": 5.1, "centre_eV": -3.87, "lower_mark_eV": -6.8, "upper_mark_eV": -1.8}}, "shares_within_0.3_eV_of_the_valence_band_top_percent": {"O 2p": 50, "Os 5d": 43, "Fe 3d": 3, "Ca 3d": 2, "the rest": 2}, "shares_within_0.3_eV_of_the_conduction_band_bottom_percent": {"Os 5d": 65, "O 2p": 28, "Ca 3d": 3, "the rest": 4}, "shares_of_the_highest_filled_state_percent": {"O 2p": 50, "Os 5d": 41, "Fe 3d": 7, "Ca 3d": 1, "the rest": 2}, "shares_of_the_lowest_empty_state_percent": {"Os 5d": 67, "O 2p": 25, "Ca 3d": 4, "the rest": 3}, "other_spins_edge_below_the_valence_band_top_eV": 1.26, "other_spins_edge_above_the_conduction_band_bottom_eV": 0.33, "top_and_bottom_have_opposite_spins": true}, "structure": {"cell": {"a": 5.372, "b": 5.528, "c": 9.359, "beta": 125.01}, "sites": [["Ca", "4e", 0.2366, 0.0534, 0.7493], ["Fe", "2a", 0, 0, 0], ["Os", "2d", 0.5, 0, 0.5], ["O", "4e", 0.16, 0.2005, 0.4539], ["O", "4e", 0.2557, 0.7085, 0.4522], ["O", "4e", 0.3439, 0.0265, 0.2536]], "relaxed_in": "r²SCAN+U (U = 2.5 eV on Fe)", "starting_structure": "a calculated one from the Materials Project"}, "ground_state": {"method": "r²SCAN+U", "program": "our DFT code", "energy_above_hull_meV_per_atom": 0, "magnetic_order": "ferrimagnetic"}, "notes_on_the_results": {"notes": ["The remaining notes are on the crystal's structure and ground state.", "The crystal has moments on Os, which has no U, and in our tests on such compounds the gap in r²SCAN+U was typically a third of HSE06's."]}, "run_times": {"this_property": ["Our DFT code, r²SCAN+U single point with density of states, 2 runs (20 atoms, 100 k-points, 880-point k-mesh for the density of states, spin-polarised): 73 to 93 s each on 16 vCPUs (AMD EPYC).", "Of these, the runs added for the analysis of the shells (methods run: r²SCAN+U) used 19 vCPU-minutes.", "Of these, the runs added for the analysis of the band edges (methods run: r²SCAN+U) used 25 vCPU-minutes.", "A calculation may also rest on runs that weren't added for it."]}}